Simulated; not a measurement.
{"formula": "HfZrO4", "space_group": "I4_1md", "property": "relaxed structure and formation energy", "method": {"name": "r²SCAN", "program": "dft", "known_error": "On oxides and halides in our tests, it missed measured formation enthalpies by 0.07 eV per atom and volumes by 1% on average. Its competing phases and elements may have used any of our builds. Put on one zero, their energies agreed within 0.13 meV per atom in nine of ten, but about one magnetic run in fifty ended in another state."}, "notes": ["A learned potential took the relaxation's first steps, and DFT finished it. No distortion of lower symmetry was looked for, except any that an order of spins or orbitals brings, so the crystal may be unstable against one.", "The values with spin–orbit coupling rest on a further run, with no atom moved. All the others leave it out.", "The hull is built from a list of measured and predicted phases of these elements, in the same method. Most of those were relaxed by a learned potential and then loosely by DFT, which in a few left the potential's cell as it was.", "In our tests the cohesive energies of 22 transition metals missed by 0.4 eV per atom on average, and a compound carries its elements' errors in proportion.", "A label such as O1 counts that element's sites, in the structure's order.", "The formation energy is relative to hcp Hf, ω-Zr (lower in r²SCAN than its usual form) and O₂ molecules.", "The gap in r²SCAN is typically 20 to 30% too narrow, by our tests."], "structure": {"cell": {"a": 6.863, "c": 6.478}, "sites": [["Hf", "4a", 0, 0, 0], ["Zr", "4a", 0, 0, 0.5], ["O", "8b", 0, 0.1942, 0.7518], ["O", "8b", 0, 0.195, 0.2479]], "relaxed_in": "r²SCAN", "before_relaxation": {"source": "a calculated one from the Alexandria database", "space_group": "I4_1md", "cell": {"a": 6.924, "c": 6.514}, "sites": [["Hf", "4a", 0, 0, 0], ["Zr", "4a", 0, 0, 0.4998], ["O", "8b", 0, 0.1936, 0.7536], ["O", "8b", 0, 0.1955, 0.2463]]}}, "values": {"formation_energy_eV_per_atom": -3.72, "energy_above_hull_meV_per_atom": 52, "cohesive_energy_eV_per_atom": 7.62, "band_gap_eV": 4.34, "gap_is_direct": true, "least_direct_gap_eV": 4.34, "density_g_per_cm3": 7.27, "volume_Å3_per_atom": 12.71, "magnetic_order": "none", "formation_energy_with_spin_orbit_eV_per_atom": -3.718, "band_gap_with_spin_orbit_eV": 4.34, "least_direct_gap_with_spin_orbit_eV": 4.34, "dimensions_of_bonding": 3, "is_polar": true, "nearest_neighbours_Å": {"Hf–O": 2.09, "Zr–O": 2.1}, "neighbours": {"Hf": "6 O at 2.09 Å [HfO₆ octahedron, angles 79 to 101°]", "Zr": "6 O (2 at 2.10 and 4 at 2.11 Å) [ZrO₆ octahedron, angles 78 to 101°]", "O1": "1 Hf at 2.09 Å and 2 Zr at 2.10 and 2.11 Å", "O2": "2 Hf at 2.09 Å and 1 Zr at 2.11 Å"}, "shortest_distances_of_other_pairs_Å": {"Hf–Zr": 3.24, "Hf–Hf": 3.79, "Zr–Zr": 3.79}, "lowest_mixture_of_other_formulas": [{"formula": "HfO2", "space_group": "P2_1/c", "share_of_atoms": 0.5, "formation_energy_eV_per_atom": -3.802, "structure_is_from": "the Materials Project"}, {"formula": "ZrO2", "space_group": "P2_1/c", "share_of_atoms": 0.5, "formation_energy_eV_per_atom": -3.742, "structure_is_from": "the Materials Project"}], "energy_above_that_mixture_meV_per_atom": 52}, "notes_on_the_results": {"notes": ["Through its 6 O, Hf shares edges with 2 Zr, and corners with 4 Hf (Hf–O–Hf 130°) and 4 Zr. Through its 6 O, Zr shares edges with 2 Hf, and corners with 4 Hf and 4 Zr (Zr–O–Zr 129°).", "Another structure of this formula, one from the Materials Project in space group I4_1md too but with its atoms arranged differently, lies 14 meV per atom below the crystal. That structure has a formation energy of −3.734 eV per atom and 11.2 Å³ per atom, and is listed with 24 atoms in its primitive cell. On its own mesh of k-points, that structure's gap is 4.8 eV in r²SCAN.", "No moments survive from a start with parallel spins.", "The band gap is direct, at Γ."]}, "run_times": {"relaxation_and_ground_state": ["The learned potential PET-MAD, first guess at the structure, which DFT may not use (12 atoms): 17 s on 4 vCPUs (AMD EPYC).", "r²SCAN single point, 3 runs (12 atoms): from 5 s (45 k-points) to 11 s (256 k-points) on 4 vCPUs (AMD EPYC), summing to 25 s.", "r²SCAN relaxation (12 atoms, 4×4×4 k-mesh, 5 steps): 9 s on 4 vCPUs (AMD EPYC).", "r²SCAN single point with band energies, 2 runs (12 atoms, 4×4×4 k-mesh): 9 s (bands at 19 k-points) and 12 s (bands at 60 k-points) on 4 vCPUs (AMD EPYC).", "r²SCAN+SOC single point with band energies (12 atoms, 45 k-points, bands at 7 k-points): 15 s on 4 vCPUs (AMD EPYC).", "Together these used 5.8 vCPU-minutes."]}}